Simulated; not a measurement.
{"formula": "CoNi7Cu4", "space_group": "P-3m1", "property": "electric field gradients and quadrupole couplings", "method": {"name": "r²SCAN", "program": "our DFT code", "known_error": "In our tests on 74 crystals, none a known magnet or with a U, 83 quadrupole couplings lay typically 10% from the measured ones, but small ones can be far off, and in four salts with nearly degenerate d orbitals Fe's Mössbauer splittings were mostly 1.6 to 3 times too large."}, "notes": ["The gradients are for atoms at rest. Vzz is the tensor's principal value of largest size. A coupling is the size of eQVzz/h, for the isotope's tabulated quadrupole moment Q (Stone, IAEA, INDC(NDS)-0833, 2021). A site's number counts its element's sites in the structure's order.", "The gradient at Ni1, Ni2, Ni3 and Ni4 is less sure than the known error says. In our repeats of gradients over 0.3 × 10²¹ V/m² that passed our other checks, our DFT code's and VASP's sizes differed by over a quarter at 17 of 48 sites of Ni and 12 of 44 of Ir, against 4% of all others.", "The gradients are those of the magnetic state, whose order, uneven filling of the orbitals or slight distortion can give a site a gradient or an asymmetry that the structure's symmetry forbids. Where it makes a site's atoms differ, the largest is given. An NQR line leaves out the hyperfine field of that order, which would split it.", "The remaining notes are on the crystal's structure and ground state.", "r²SCAN puts the magnetic metals Cr, Fe and Co too low in energy beside many of their compounds, so one that has been made can seem unstable, most of all where that element is among its competing phases.", "r²SCAN can give a metal moments that are too large, or that the real one lacks, and can choose the wrong order."], "caution": "Some of these results are doubtful; see the notes after them.", "structure": {"cell": {"a": 2.474, "c": 24.446}, "sites": [["Co", "1a", 0, 0, 0], ["Ni", "1b", 0, 0, 0.5], ["Ni", "2c", 0, 0, 0.2509], ["Ni", "2d", "1/3", "2/3", 0.0818], ["Ni", "2d", "1/3", "2/3", 0.332], ["Cu", "2d", "1/3", "2/3", 0.5836], ["Cu", "2d", "1/3", "2/3", 0.8333]], "relaxed_in": "r²SCAN", "starting_structure": "a calculated one from the Alexandria database"}, "values": {"sites": {"Co": {"Vzz_1e21_V_per_m2": 2.77, "asymmetry": 0.0, "isotope": "59Co", "quadrupole_coupling_size_MHz": 28.1, "highest_NQR_line_MHz": 6.02}, "Ni1": {"Vzz_1e21_V_per_m2": -3.44, "asymmetry": 0.0, "isotope": "61Ni", "quadrupole_coupling_size_MHz": 13.5, "highest_NQR_line_MHz": 6.74}, "Ni2": {"Vzz_1e21_V_per_m2": -2.28, "asymmetry": 0.0, "isotope": "61Ni", "quadrupole_coupling_size_MHz": 8.94, "highest_NQR_line_MHz": 4.47}, "Ni3": {"Vzz_1e21_V_per_m2": -0.04, "asymmetry": 0.0, "isotope": "61Ni", "quadrupole_coupling_size_MHz": 0.169, "highest_NQR_line_MHz": 0.084}, "Ni4": {"Vzz_1e21_V_per_m2": -1.06, "asymmetry": 0.0, "isotope": "61Ni", "quadrupole_coupling_size_MHz": 4.14, "highest_NQR_line_MHz": 2.07}, "Cu1": {"Vzz_1e21_V_per_m2": -0.46, "asymmetry": 0.0, "Vzz_axis": "along c", "isotope": "63Cu", "quadrupole_coupling_size_MHz": 2.47, "highest_NQR_line_MHz": 1.23}, "Cu2": {"Vzz_1e21_V_per_m2": -0.26, "asymmetry": 0.0, "Vzz_axis": "along c", "isotope": "63Cu", "quadrupole_coupling_size_MHz": 1.38, "highest_NQR_line_MHz": 0.688}}}, "ground_state": {"method": "r²SCAN", "program": "our DFT code", "energy_above_hull_meV_per_atom": 39, "magnetic_order": "ferromagnetic", "kind_of_order_is_decided_in_this_method": false}, "notes_on_the_results": {"notes": ["At Cu1, a coarser mesh of k-points changes the gradient by 7%.", "At Cu2, a coarser mesh of k-points changes the gradient by 5%.", "By Löwdin's projections, Cu1's d orbitals hold 9.77 electrons, and dxy + dx²−y² − (dxz + dyz)/2 − dz² is +0.02, with z along the axis of Vzz; Cu2's d orbitals hold 9.77 electrons, and dxy + dx²−y² − (dxz + dyz)/2 − dz² is +0.01, with z along the axis of Vzz. These counts move charge from anions to cations, so they compare only between sites with like neighbours, and to about 0.03 electron. A positive imbalance makes Vzz more positive, but uneven p orbitals, which aren't counted, often outweigh it.", "At Co, Ni1, Ni2, Ni3 and Ni4, a coarser mesh of k-points may change the gradient by up to a quarter, or by 0.04 × 10²¹ V/m² where it is small.", "The remaining notes are on the crystal's structure and ground state.", "The magnetic order is undecided, since the lowest states are too close to rank with confidence."]}, "run_times": {"this_property": ["Our DFT code, r²SCAN single point with electric field gradients, 2 runs (12 atoms, spin-polarised): 49 s (800 k-points) and 3.5 min (1,764 k-points) on 16 vCPUs.", "Our DFT code, r²SCAN single point (12 atoms, 800 k-points, spin-polarised): 1.7 min on 16 vCPUs (Intel Xeon).", "Together these used 97 vCPU-minutes."]}}